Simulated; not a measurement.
{"formula": "Ni2Pd2Pt", "space_group": "Immm", "property": "magnetocrystalline anisotropy and orbital moments", "method": {"name": "r²SCAN with spin–orbit coupling, in the projected form, by second variation, summed by tetrahedra", "program": "dft", "known_error": "On 20 ferromagnetic metals in our tests, given their measured structures and orders, it had the measured easy direction for 16 and the anisotropy constant within a factor of two for 10, but another order can reverse its sign. r²SCAN has no unique form for spins that can tilt. On 60 random magnets with small cells, in the DFT code but with smearing, older PAW data and coarser k-meshes, the spin–orbit part in its multicollinear form, which we trust less, differed from the projected form's by a median of 21%, and had the other sign for 6. In the projected form, second variation came within 10% of self-consistent runs for 56 of the 58 of those that had both."}, "notes": ["The anisotropy field is 2K/M, the magnetic hardness is √(K/μ₀M²), and the bound on the energy product is for a coercivity as large as that field.", "With so heavy an element, second variation can be a third off a self-consistent result.", "The anisotropy is for 0 K, and includes the dipolar energy. We haven't tested the orbital moments against measurements.", "The remaining notes are on the crystal's structure and ground state.", "r²SCAN can give a metal moments that are too large, or that the real one lacks, and can choose the wrong order."], "values": {"anisotropy_constant_MJ_per_m3": 1.89, "anisotropy_energy_meV_per_magnetic_atom": 0.4, "easy_axis": "c", "hard_axis": "b", "direction_is_clear_of_the_k_point_error": true, "anisotropy_field_T": 9.4, "magnetic_hardness_parameter": 3.05, "bound_on_the_energy_product_kJ_per_m3": 51, "spin_magnetisation_T": 0.5, "orbital_moments_μB": {"spins along c": {"Ni": 0.05, "Pd": 0.034, "Pt": 0.118}, "spins along a": {"Ni": 0.054, "Pd": 0.018, "Pt": 0.145}}}, "structure": {"cell": {"a": 2.721, "b": 3.604, "c": 13.711}, "sites": [["Ni", "4i", 0, 0, 0.4032], ["Pd", "4i", 0, 0, 0.1949], ["Pt", "2a", 0, 0, 0]], "relaxed_in": "r²SCAN", "starting_structure": "a calculated one from the Alexandria database"}, "ground_state": {"method": "r²SCAN", "program": "dft", "energy_above_hull_meV_per_atom": 28, "magnetic_order": "ferromagnetic"}, "notes_on_the_results": {"notes": ["Spin–orbit coupling is added to the collinear state by second variation. In r²SCAN the spin moments within atomic spheres are Ni 1.02, Pd 0.32, Pt 0.45 μB. The magnetic atoms are taken to be those of Ni.", "The easiest direction is c. Spins along a cost 0.396 meV per magnetic atom more, and along b, the hardest, 0.566. The barrier between the first two is K = 1.89 MJ/m³, to within about 0.08 from the k-points and how they are summed.", "In meV per magnetic atom, the energy along a less that along c is made of +0.41 from spin–orbit coupling in second variation with smearing, −0.02 from removing the smearing and +0.00 from the dipolar fields between the atoms (without a sample's shape). Half the change in each element's spin–orbit energy is Ni −0.27, Pd +0.12, Pt +0.67. That splits what two elements cause together equally between them, and would add up to the first part if second order were exact.", "Orbital moments are means over a site's atoms, projected on orthogonalised (Löwdin) atomic orbitals, in second variation, and positive where parallel to the atom's spin.", "The dipolar part is summed over the spin density of the run without spin–orbit coupling. It leaves out each atom's field on itself, taking an atom to be all the points that lie nearest to it.", "In its projected form, r²SCAN sees the spin density only along the direction that is being tested, so a tilt of the spins away from that direction has no exchange field.", "By the DFT code's own check, the state without spin–orbit coupling may be unstable. No lower one was sought, and it could have another anisotropy.", "The finest k-mesh has 18,225 points. The directions' energies are summed on it by tetrahedra, which have no smearing but converge more slowly with the k-mesh. The density, the spin and orbital moments and the elements' shares have a Gaussian smearing of 0.1 eV. The PAW data and the cutoff, of 627 eV, are the defaults of the DFT code."]}, "run_times": {"this_property": ["r²SCAN single point (5 atoms, 675 k-points, spin-polarised): 60 s on 4 vCPUs (Intel Xeon).", "NumPy and SciPy, dipolar sum over the spin density: 6 s on 4 vCPUs (Intel Xeon).", "r²SCAN single point with force-theorem magnetic anisotropy, continued from the converged state, 2 runs (5 atoms, 675 k-points, spin-polarised): 9.0 min (5,400-point k-mesh for the non-self-consistent bands) and 21 min (18,225-point k-mesh for the non-self-consistent bands) on 4 vCPUs (Intel Xeon).", "Together these used 2.1 vCPU-hours."]}}